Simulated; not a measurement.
{"formula": "Rb2CdNp3S8", "space_group": "Cm", "property": "magnetic ground state among collinear orders", "method": {"name": "r²SCAN+rVV10", "program": "dft", "known_error": "On compounds of Ce, Yb and the actinides in our tests, it told rightly whether a magnet has a net moment or is an antiferromagnet in 29 of 41, and gave moments to 30 of 43 that have no magnetic order."}, "notes": ["The moments are spins alone, and a site's is that within a sphere whose radius is about 0.4 of its atom's shortest bond.", "A label such as Np2 counts that element's sites, in the structure's order.", "A partly filled 5f shell has several states in r²SCAN, and a calculation can end in one that is up to 0.1 eV per atom above the lowest, with another gap and another ranking of the magnetic orders. An order of the 5f electrons can distort a crystal far more here than it really does: in our tests it strained a cubic one by 3.5%.", "The moments on neptunium are the spins alone, without the orbital moment, which opposes the spin and is usually as large or larger. The real moments on neptunium, and their order, may be quite different, or they may vanish.", "r²SCAN puts the filled 5f levels of neptunium too high and the empty ones too low, so the real gap may be much wider than r²SCAN's."], "caution": "Some of these results are doubtful; see the notes after them.", "values": {"magnetic_order": "ferromagnetic", "kind_of_order_is_decided_in_this_method": false, "net_moment_μB_per_formula_unit": 9.0, "magnetisation_T": 0.24, "site_moments_μB": {"Np2": 2.94, "Np1": 2.94, "S1": -0.06, "S4": -0.07, "S5": -0.07, "S2": -0.06, "S6": -0.07, "S3": -0.06}, "list_of_orders": [{"order": "spins opposed in none of the Np2–Np2 pairs at 3.96 Å, none of the Np1–Np2 pairs at 3.96 Å, none at 4.01 Å and all of the Np2–Np2 pairs at 8.21 Å", "energy_meV_per_magnetic_atom": -0.2}, {"order": "parallel spins", "energy_meV_per_magnetic_atom": 0}, {"order": "spins opposed in none of the Np2–Np2 pairs at 3.96 Å, none of the Np1–Np2 pairs at 3.96 Å, half at 4.01 Å and half of the Np2–Np2 pairs at 8.21 Å", "energy_meV_per_magnetic_atom": 7.0}, {"order": "spins opposed in all of the Np2–Np2 pairs at 3.96 Å, half of the Np1–Np2 pairs at 3.96 Å, none at 4.01 Å and half of the Np2–Np2 pairs at 8.21 Å", "energy_meV_per_magnetic_atom": 7.2}]}, "structure": {"cell": {"a": 13.777, "b": 8.005, "c": 9.654, "beta": 123.43}, "sites": [["Rb", "2a", 0, 0, 0], ["Rb", "2a", 0.3248, 0, 0.0406], ["Cd", "2a", 0.512, 0, 0.5313], ["Np", "2a", 0.0017, 0, 0.4887], ["Np", "4b", 0.2541, 0.2529, 0.4926], ["S", "2a", 0.2388, 0, 0.6655], ["S", "2a", 0.2729, 0, 0.3237], ["S", "2a", 0.7388, 0, 0.6712], ["S", "2a", 0.7658, 0, 0.3106], ["S", "4b", 0.0211, 0.2415, 0.3131], ["S", "4b", 0.4894, 0.2663, 0.681]], "relaxed_in": "r²SCAN+rVV10", "starting_structure": "a calculated one from the Alexandria database"}, "ground_state": {"method": "r²SCAN+rVV10", "program": "dft", "energy_above_hull_meV_per_atom": null}, "notes_on_the_results": {"notes": ["By their coarse meshes of k-points, the list's energies can be several meV off.", "The crystal's relaxation began in space group R3m with 14 atoms in the primitive cell, and didn't keep that symmetry.", "The magnetic order is undecided, since the lowest states are too close to rank with confidence. One of them has opposed spins and no net moment, and the values are for another.", "This is the lowest state found from 13 collinear starts. The list's distances and energies, per Np, are from rougher runs with fewer k-points, on the structure relaxed from parallel spins. With the full k-points, and relaxed only where that promised a gain, the best other state lies within 0.1 meV per Np of it. The list leaves out further states.", "The f electrons can settle in several states here, and a plain start needn't reach the lowest. So after a first relaxation and search of the magnetic orders, the DFT code searched for it, on coarse settings and with no symmetry imposed. The r²SCAN+rVV10 structure and order were then found again, starting from that search's orbitals. A lower state may still exist, as in a larger cell. The starts and orders that this record tells of are the second search's. Each search of the orbitals was also tried with a negligible U, of 10⁻⁶ eV, which can change where it ends. The crystal isn't compared with competing phases, since their orbitals weren't searched in that way. The ground state wasn't run with spin–orbit coupling."]}}